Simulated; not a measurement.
{"formula": "Mn4SnTe8", "space_group": "R-3m", "property": "Bader charges", "method": {"name": "r²SCAN+rVV10, with Bader's analysis of the density", "program": "our DFT code", "known_error": "In our tests on over 100 crystals, our DFT code's and VASP's mean charges of an element differed by 0.01 e in the median, and by about 0.3 e at most, in perchlorates, where our DFT code's match a calculation with all the electrons."}, "notes": ["Sites are numbered by element in the order of the structure's list, and are given only where an element's atoms differ by 0.05 e or more.", "A Bader charge is not an oxidation state: in a salt it's usually smaller, and in an alloy it also counts how the atoms share the space.", "Our own script averages the atoms' charges, and gives any maximum of the density on a bond between two like atoms of a non-metal or metalloid to those atoms.", "Electrons between the atoms, as in an electride, count as an atom's unless the density has a maximum there.", "The values leave out spin–orbit coupling.", "The remaining notes are on the crystal's structure and ground state.", "r²SCAN+rVV10 can give a metal moments that are too large, or that the real one lacks, and can choose the wrong order."], "values": {"mean_charges_e": {"Mn": 0.91, "Sn": 0.76, "Te": -0.55}, "charges_of_unlike_sites_e": {"Te1": -0.5, "Te2": -0.57}, "mean_basin_volumes_Å3": {"Mn": 12.7, "Sn": 23.0, "Te": 38.0}}, "structure": {"cell": {"a": 7.911, "c": 20.911}, "sites": [["Mn", "3a", 0, 0, 0], ["Mn", "9e", 0.5, 0, 0], ["Sn", "3b", 0, 0, 0.5], ["Te", "6c", 0, 0, 0.26], ["Te", "18h", 0.1652, 0.8348, 0.0743]], "relaxed_in": "r²SCAN+rVV10", "starting_structure": "a calculated one from the Alexandria database"}, "ground_state": {"method": "r²SCAN+rVV10", "program": "our DFT code", "energy_above_hull_meV_per_atom": 53, "magnetic_order": "ferromagnetic"}, "run_times": {"this_property": ["Our DFT code, r²SCAN+rVV10 single point with Bader charges (13 atoms, 320 k-points, spin-polarised): 58 s on 16 vCPUs (Intel Xeon)."]}}